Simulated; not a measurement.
{"formula": "YRu2Ga2", "space_group": "I4/mmm", "property": "relaxed structure and formation energy", "method": {"name": "r²SCAN", "program": "dft", "known_error": "On alloys and other crystals with few anions or none in our tests, it missed measured formation enthalpies by 0.05 eV per atom and volumes by 1.5% on average. Its competing phases and elements may have used any of our builds. Put on one zero, their energies agreed within 0.13 meV per atom in nine of ten, but about one magnetic run in fifty ended in another state."}, "notes": ["A learned potential took the relaxation's first steps, and DFT finished it. No distortion of lower symmetry was looked for, except any that an order of spins or orbitals brings, so the crystal may be unstable against one.", "The hull is built from a list of measured and predicted phases of these elements, in the same method. Most of those were relaxed by a learned potential and then loosely by DFT, which in a few left the potential's cell as it was.", "In our tests the cohesive energies of 22 transition metals missed by 0.4 eV per atom on average, and a compound carries its elements' errors in proportion.", "The states at the Fermi level are averaged over about 0.1 eV.", "A label such as Ru1 counts that element's sites, in the structure's order.", "The formation energy is relative to hcp Y (ferromagnetic in r²SCAN, unlike the real metal; the moments lower that metal by about 40 meV per Y atom), hcp Ru and α-Ga.", "Our list of phases has no other structure of this formula, so none was compared.", "The calculation leaves out spin–orbit coupling, which is strong on Ru, and can change or remove the moments, and with them the order and any gap.", "r²SCAN can give a metal moments that are too large, or that the real one lacks, and can choose the wrong order."], "caution": "Some of these results are doubtful; see the notes after them.", "values": {"formation_energy_eV_per_atom": -0.478, "energy_above_hull_meV_per_atom": 42, "cohesive_energy_eV_per_atom": 4.96, "band_gap_eV": 0.0, "states_at_fermi_level_per_eV_per_atom": 0.46, "unenhanced_sommerfeld_coefficient_mJ_per_K2_per_mol_of_atoms": 1.07, "density_g_per_cm3": 8.09, "volume_Å3_per_atom": 17.67, "magnetic_order": "ferromagnetic", "kind_of_order_is_decided_in_this_method": false, "net_moment_μB_per_formula_unit": 0.86, "dimensions_of_bonding": 3, "is_polar": false, "nearest_neighbours_Å": {"Ru–Ga": 2.49, "Y–Ga": 3.04}, "neighbours": {"Y": "8 Ga (4 at 3.04 and 4 at 3.46 Å) and 8 Ru (4 at 3.11 and 4 at 3.41 Å)", "Ru1": "4 Ga at 2.55 Å, 4 Ru at 2.81 Å and 4 Y at 3.41 Å [distorted cuboctahedron]", "Ru2": "5 Ga (4 at 2.49 and 1 at 2.51 Å), 1 Ru at 2.99 Å and 4 Y at 3.11 Å", "Ga1": "4 Ru at 2.49 Å, 4 Ga at 2.81 Å and 4 Y at 3.46 Å", "Ga2": "5 Ru (1 at 2.51 and 4 at 2.55 Å) and 4 Y at 3.04 Å"}, "shortest_distances_of_other_pairs_Å": {"Y–Y": 3.97}, "lowest_mixture_of_other_formulas": [{"formula": "Y2Ru5Ga9", "space_group": "I4/mmm", "share_of_atoms": 0.457, "formation_energy_eV_per_atom": -0.569, "structure_is_by_analogy": true}, {"formula": "YRuGa", "space_group": "Pnma", "share_of_atoms": 0.429, "formation_energy_eV_per_atom": -0.606, "structure_is_from": "OQMD"}, {"formula": "Ru", "share_of_atoms": 0.114}], "energy_above_that_mixture_meV_per_atom": 42}, "structure": {"cell": {"a": 3.971, "c": 22.41}, "sites": [["Y", "4e", 0, 0, 0.1263], ["Ru", "4d", 0, 0.5, 0.25], ["Ru", "4e", 0, 0, 0.4333], ["Ga", "4c", 0, 0.5, 0], ["Ga", "4e", 0, 0, 0.3212]], "relaxed_in": "r²SCAN", "before_relaxation": {"source": "a calculated one from the Alexandria database", "space_group": "I4/mmm", "cell": {"a": 4.006, "c": 22.405}, "sites": [["Y", "4e", 0, 0, 0.1294], ["Ru", "4d", 0, 0.5, 0.25], ["Ru", "4e", 0, 0, 0.4325], ["Ga", "4c", 0, 0.5, 0], ["Ga", "4e", 0, 0, 0.3201]]}}, "notes_on_the_results": {"notes": ["Another state ties with parallel spins, which are shown by convention.", "The magnetic order is undecided, since the lowest states are too close to rank with confidence."]}, "run_times": {"relaxation_and_ground_state": ["The learned potential PET-MAD, first guess at the structure, which DFT may not use (10 atoms): 14 s on 4 vCPUs (AMD EPYC).", "r²SCAN single point, 5 runs (10 atoms): from 10 s (243 k-points, light settings) to 18 s (256 k-points, spin-polarised, light settings) on 4 vCPUs (AMD EPYC), summing to 77 s.", "r²SCAN single point, 10 runs (spin-polarised): from 9 s (10 atoms, 512 k-points, light settings) to 82 s (40 atoms, 128 k-points, light settings) on 16 vCPUs (AMD EPYC), summing to 4.2 min.", "r²SCAN relaxation (10 atoms, 256 k-points, spin-polarised, 6 steps): 18 s on 16 vCPUs (AMD EPYC).", "r²SCAN single point (10 atoms, 243 k-points, spin-polarised, light settings): 96 s on 4 vCPUs (AMD EPYC).", "r²SCAN single point (20 atoms, 100 k-points, spin-polarised, light settings): 51 s on 16 vCPUs (AMD EPYC).", "r²SCAN single point with band energies (10 atoms, 784 k-points, bands at 119 k-points, spin-polarised): 19 s on 16 vCPUs (AMD EPYC).", "Together these used 1.7 vCPU-hours."]}}